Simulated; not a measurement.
{"formula": "Rb5Li6B11O22", "space_group": "C2", "property": "an insulator's optical gap, which is its quasiparticle gap less the exciton's binding", "method": {"name": "G₀W₀ with the Bethe–Salpeter equation, starting from the crystal as relaxed in r²SCAN", "program": "dft", "as_run": ["Optical gap by G₀W₀ and the Bethe–Salpeter equation, in the DFT code, from r²SCAN's states on its structure from r²SCAN. Spin–orbit coupling, phonons and the ions' screening are left out."], "by_quantity": ["optical gap: G₀W₀ and the Bethe–Salpeter equation, for the lowest exciton, which may be dark or indirect; estimated for the indirect exciton, with the direct one at 6.90 eV"], "in_general": "The lowest singlet exciton's binding energy is taken off G₀W₀'s gap from r²SCAN, which copper can make 1 eV too low. Spin–orbit coupling, phonons and the ions' screening are left out. The result missed 45 measured optical gaps above 3 eV by 0.4 eV on average, against HSE06's 0.8. It was 0.3 eV too high in d⁰ and f⁰ oxides under 5 eV, probably partly because our basis is incomplete, and averaged 0.3 too low above 5 eV. The DFT code calculates the quasiparticle levels and solves the equation. Our own scripts extrapolate both in k-points and basis, subtract the binding from the gap, and use the Wannier–Mott formula for an exciton that is too wide.", "caveats": ["No parameter was fitted to measurement, but r²SCAN is G₀W₀'s usual start here because it came nearest to measured gaps in tests, which may have included this crystal."]}, "notes": ["Optical gap by G₀W₀ and the Bethe–Salpeter equation, in the DFT code, from r²SCAN's states on its structure from r²SCAN. Spin–orbit coupling, phonons and the ions' screening are left out."], "values": {"optical_gap_by_G₀W₀_and_the_Bethe–Salpeter_equation_in_eV": "6.72 (estimated for the indirect exciton, with the direct one at 6.90 eV)", "energy_of_the_lowest_direct_exciton_by_G₀W₀_and_the_Bethe–Salpeter_equation_in_eV": 6.9, "excess_of_the_least_direct_gap_over_the_band_gap_by_G₀W₀_before_the_exciton_in_eV": 0.18, "binding_energy_of_the_exciton_that_the_optical_gap_counts_in_eV": 1.03, "band_gap_by_G₀W₀_before_the_exciton_in_eV": 7.75, "is_found_to_have_a_dark_or_weak_lowest_exciton_with_no_bright_line_within_0.4_eV_(counted_as_no_if_its_brightness_isn't_calculated)": true}, "structure": {"cell": {"a": 11.636, "b": 7.111, "c": 13.756, "beta": 106.98}, "sites": [["Rb", "2a", 0, 0, 0], ["Rb", "4c", 0.1795, 0.145, 0.7873], ["Rb", "4c", 0.2019, 0.3383, 0.4112], ["Li", "4c", 0.0805, 0.5249, 0.5946], ["Li", "4c", 0.2084, 0.3115, 0.046], ["Li", "4c", 0.2254, 0.6758, 0.7678], ["B", "2b", 0, 0.1488, 0.5], ["B", "4c", 0.0053, 0.8547, 0.4093], ["B", "4c", 0.0127, 0.7161, 0.7654], ["B", "4c", 0.0485, 0.4173, 0.164], ["B", "4c", 0.1457, 0.5602, 0.9257], ["B", "4c", 0.1572, 0.9091, 0.3162], ["O", "2b", 0, 0.3376, 0.5], ["O", "2b", 0, 0.7477, 0.5], ["O", "4c", 0.0462, 0.0453, 0.5892], ["O", "4c", 0.0517, 0.5333, 0.2454], ["O", "4c", 0.0629, 0.4119, 0.9144], ["O", "4c", 0.0633, 0.75, 0.6813], ["O", "4c", 0.07, 0.8637, 0.2253], ["O", "4c", 0.1181, 0.7105, 0.8587], ["O", "4c", 0.1305, 0.8771, 0.4067], ["O", "4c", 0.1408, 0.3125, 0.1587], ["O", "4c", 0.2362, 0.4805, 0.6831], ["O", "4c", 0.2504, 0.0558, 0.0012]], "relaxed_in": "r²SCAN", "starting_structure": "a measured one from the Crystallography Open Database"}, "notes_on_the_results": {"notes": ["Band gap by G₀W₀: 7.75 eV, indirect, from a point near k = (0, 0.67, 0) to Γ. The least direct gap is 7.93 eV, at Γ. Here k is in the reciprocal axes of the conventional cell.", "On r²SCAN's bands, all moved by one shift, the equation binds the lowest singlet exciton by 1.05 eV below the least direct gap, with an electronic permittivity of 2.21 in the random-phase approximation, after numerical corrections to the 1.07 and 0.98 eV that meshes of 9 and 32 k-points give. On G₀W₀'s own levels, by a run on a coarse mesh, that becomes 1.03 eV.", "The lowest singlet is weak, with an oscillator strength of about 0.012 per nm³, under the 0.1 that counts as bright. It sets the optical gap all the same, since it can still absorb a little, by itself or with a phonon. Where the first bright line lies isn't settled.", "Optical gap: 6.72 eV, with a numerical error of about 0.13 eV. That is an estimate of the indirect exciton's energy. Only the direct exciton is calculated, which lies at 6.90 eV, and the indirect one is taken to be bound as strongly. A compact exciton gains less from an indirect gap, so the real edge may lie somewhat higher. Light makes an indirect exciton only with a phonon, so absorption begins weakly."], "on_the_method": {"caveats": ["Optical gap: 6.72 eV, with a numerical error of about 0.13 eV. That is an estimate of the indirect exciton's energy."], "uncertainty_of_the_calculation": {"optical gap": "0.13 eV"}}}, "run_times": {"this_calculation": ["G₀W₀@r²SCAN quasiparticle energies with their ground state, 2 runs (44 atoms): 22 s (4 k-points, 1,350 bands, 100 eV screening cutoff) and 71 s (2 k-points, 2,733 bands, 165 eV screening cutoff) on 16 vCPUs (Intel Xeon).", "G₀W₀@r²SCAN quasiparticle energies with their ground state, 2 runs (44 atoms): 84 s (15 k-points, 1,350 bands, 100 eV screening cutoff) and 2.1 min (2 k-points, 5,295 bands, 260 eV screening cutoff) on 60 vCPUs (AMD EPYC).", "G₀W₀@r²SCAN quasiparticle energies with their ground state, 2 runs (44 atoms, 2 k-points): 40 s (1,350 bands, 100 eV screening cutoff) and 93 s (1,444 bands, 105 eV screening cutoff) on 4 vCPUs (Intel Xeon).", "r²SCAN single point with band energies, 3 runs (44 atoms): from 9 s (24 k-points, bands at 3 k-points) to 91 s (72 k-points, bands at 53 k-points) on 16 vCPUs, summing to 2.1 min.", "r²SCAN DFPT permittivity and Born charges with their ground state (44 atoms, 24 k-points): 2.6 min on 16 vCPUs (AMD EPYC).", "BSE@r²SCAN singlet and triplet excitons with their ground state and RPA screening, 4 runs (44 atoms): from 53 s (9 k-points, 33 valence and 10 conduction bands, 437 empty bands in the screening, 50 eV screening cutoff) to 17 min (9 k-points, 68 valence and 36 conduction bands, 1,426 empty bands in the screening, 110 eV screening cutoff) on 16 vCPUs, summing to 24 min.", "BSE@G₀W₀@r²SCAN singlet exciton with its quasiparticle energies and ground state (44 atoms, 9 k-points, 33 valence and 10 conduction bands, 1,236 empty bands in the screening, 100 eV screening cutoff): 19 min on 16 vCPUs (Intel Xeon).", "Together these used 17 vCPU-hours."]}}